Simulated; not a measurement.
{"series": "Ions by the loss of F from SiFBrX, in the gas", "what_changes": "the ligand X", "about": "These values are gathered from the members' own records, and the series may have further members that aren't given here. A pair of members is compared in the methods that have both. The methods disagree on it if two put it in opposite orders, each by more than any stated margin, and it's otherwise too close to tell if one is within that margin. Signs are counted likewise. A percentage is null where the mean size is within the margin. Agreement between methods doesn't show that they're right.", "quantities": [{"quantity": "the threshold at 0 K of dissociative attachment, with the electron on what is lost, in eV", "methods_and_checks": ["A threshold is the least energy that an electron has to bring for the parts at rest, with no barrier or resonance calculated, and a negative one means that the step gives out energy. Single points in PySCF, in a triple-zeta basis with diffuse functions (quadruple zeta for CCSD(T)), on ωB97X-D3(BJ) structures, with a shared spin–orbit shift and, unless the value is vertical, zero-point energy. A member may never have been made. Each ion has the lowest form that any start reached. Other isomers weren't searched for, and may lie lower. Thresholds of attachment aren't checked against measurements."], "members": [{"member": "e⁻ + SiHFBr → SiHBr + F⁻ (X = H)", "ωB97M-V": 1.61, "PBE0-D3(BJ)": 1.88, "r²SCAN-D4": 2.06, "B2GP-PLYP-D3(BJ)": 1.76, "CCSD(T)": 1.71}, {"member": "e⁻ + SiFClBr → SiClBr + F⁻ (X = Cl)", "ωB97M-V": 1.15, "PBE0-D3(BJ)": 1.41, "r²SCAN-D4": 1.6, "B2GP-PLYP-D3(BJ)": 1.29, "CCSD(T)": 1.29}, {"member": "e⁻ + SiFBrI → SiBrI + F⁻ (X = I)", "ωB97M-V": 1.22, "PBE0-D3(BJ)": 1.44, "r²SCAN-D4": 1.61, "B2GP-PLYP-D3(BJ)": 1.32, "CCSD(T)": 1.32}], "agreement": {"margin": 0.05, "all methods": {"on_each_member's_sign": {"agree": 3, "disagree": 0}, "on_each_pair's_order": {"agree": 2, "disagree": 0, "too_close_to_tell": 1}}, "PBE0-D3(BJ) against ωB97M-V": {"on_each_member's_sign": {"agree": 3, "disagree": 0}, "on_each_pair's_order": {"agree": 2, "disagree": 0, "too_close_to_tell": 1}, "mean_difference": 0.25, "mean_absolute_difference_as_percent_of_the_mean_size": 18.8, "mean_absolute_difference_in_changes_between_members_as_percent_of_their_mean_size": 10.9}, "r²SCAN-D4 against ωB97M-V": {"on_each_member's_sign": {"agree": 3, "disagree": 0}, "on_each_pair's_order": {"agree": 2, "disagree": 0, "too_close_to_tell": 1}, "mean_difference": 0.43, "mean_absolute_difference_as_percent_of_the_mean_size": 32.4, "mean_absolute_difference_in_changes_between_members_as_percent_of_their_mean_size": 13.0}, "B2GP-PLYP-D3(BJ) against ωB97M-V": {"on_each_member's_sign": {"agree": 3, "disagree": 0}, "on_each_pair's_order": {"agree": 2, "disagree": 0, "too_close_to_tell": 1}, "mean_difference": 0.13, "mean_absolute_difference_as_percent_of_the_mean_size": 9.8, "mean_absolute_difference_in_changes_between_members_as_percent_of_their_mean_size": 10.9}, "CCSD(T) against ωB97M-V": {"on_each_member's_sign": {"agree": 3, "disagree": 0}, "on_each_pair's_order": {"agree": 2, "disagree": 0, "too_close_to_tell": 1}, "mean_difference": 0.113, "mean_absolute_difference_as_percent_of_the_mean_size": 8.5, "mean_absolute_difference_in_changes_between_members_as_percent_of_their_mean_size": 8.7}}}, {"quantity": "the threshold at 0 K of dissociative ionisation, in eV", "methods_and_checks": ["A threshold is the least energy that an electron has to bring for the parts at rest, with no barrier or resonance calculated, and a negative one means that the step gives out energy. Single points in PySCF, in a triple-zeta basis with diffuse functions (quadruple zeta for CCSD(T)), on ωB97X-D3(BJ) structures, with a shared spin–orbit shift and, unless the value is vertical, zero-point energy. A member may never have been made. Each ion has the lowest form that any start reached. Other isomers weren't searched for, and may lie lower. The check that follows covers only the members that are marked as within it. On 16 measured thresholds of dissociative ionisation (of halomethanes, three hydrides and three carbonyls), ωB97M-V is off by a mean of 0.25 eV (2.1%), which passes the limit of 3% that was set beforehand, as do its trends."], "members": [{"member": "e⁻ + SiHFBr → SiHBr⁺ + F + 2 e⁻ (X = H)", "ωB97M-V": 13.96, "PBE0-D3(BJ)": 13.96, "r²SCAN-D4": 14.11, "B2GP-PLYP-D3(BJ)": 13.99, "CCSD(T)": 14.09}, {"member": "e⁻ + SiFClBr → SiClBr⁺ + F + 2 e⁻ (X = Cl)", "ωB97M-V": 13.93, "PBE0-D3(BJ)": 13.91, "r²SCAN-D4": 14.04, "B2GP-PLYP-D3(BJ)": 13.96, "CCSD(T)": 14.06}, {"member": "e⁻ + SiFBrI → SiBrI⁺ + F + 2 e⁻ (X = I)", "ωB97M-V": 13.55, "PBE0-D3(BJ)": 13.48, "r²SCAN-D4": 13.6, "B2GP-PLYP-D3(BJ)": 13.52, "CCSD(T)": 13.61}], "agreement": {"margin": 0.05, "all methods": {"on_each_member's_sign": {"agree": 3, "disagree": 0}, "on_each_pair's_order": {"agree": 2, "disagree": 0, "too_close_to_tell": 1}}, "PBE0-D3(BJ) against ωB97M-V": {"on_each_member's_sign": {"agree": 3, "disagree": 0}, "on_each_pair's_order": {"agree": 2, "disagree": 0, "too_close_to_tell": 1}, "mean_difference": -0.03, "mean_absolute_difference_as_percent_of_the_mean_size": 0.2, "mean_absolute_difference_in_changes_between_members_as_percent_of_their_mean_size": 17.1}, "r²SCAN-D4 against ωB97M-V": {"on_each_member's_sign": {"agree": 3, "disagree": 0}, "on_each_pair's_order": {"agree": 2, "disagree": 0, "too_close_to_tell": 1}, "mean_difference": 0.103, "mean_absolute_difference_as_percent_of_the_mean_size": 0.7, "mean_absolute_difference_in_changes_between_members_as_percent_of_their_mean_size": 24.4}, "B2GP-PLYP-D3(BJ) against ωB97M-V": {"on_each_member's_sign": {"agree": 3, "disagree": 0}, "on_each_pair's_order": {"agree": 2, "disagree": 0, "too_close_to_tell": 1}, "mean_difference": 0.01, "mean_absolute_difference_as_percent_of_the_mean_size": 0.2, "mean_absolute_difference_in_changes_between_members_as_percent_of_their_mean_size": 14.6}, "CCSD(T) against ωB97M-V": {"on_each_member's_sign": {"agree": 3, "disagree": 0}, "on_each_pair's_order": {"agree": 2, "disagree": 0, "too_close_to_tell": 1}, "mean_difference": 0.107, "mean_absolute_difference_as_percent_of_the_mean_size": 0.8, "mean_absolute_difference_in_changes_between_members_as_percent_of_their_mean_size": 17.1}}}, {"quantity": "the threshold at 0 K of dissociative attachment, with the electron on what remains, in eV", "methods_and_checks": ["A threshold is the least energy that an electron has to bring for the parts at rest, with no barrier or resonance calculated, and a negative one means that the step gives out energy. Single points in PySCF, in a triple-zeta basis with diffuse functions (quadruple zeta for CCSD(T)), on ωB97X-D3(BJ) structures, with a shared spin–orbit shift and, unless the value is vertical, zero-point energy. A member may never have been made. Each ion has the lowest form that any start reached. Other isomers weren't searched for, and may lie lower. Thresholds of attachment aren't checked against measurements."], "members": [{"member": "e⁻ + SiHFBr → SiHBr⁻ + F (X = H)", "ωB97M-V": 3.75, "PBE0-D3(BJ)": 3.68, "r²SCAN-D4": 3.85, "B2GP-PLYP-D3(BJ)": 3.85, "CCSD(T)": 3.77}, {"member": "e⁻ + SiFClBr → SiClBr⁻ + F (X = Cl)", "ωB97M-V": 3.27, "PBE0-D3(BJ)": 3.2, "r²SCAN-D4": 3.41, "B2GP-PLYP-D3(BJ)": 3.34, "CCSD(T)": 3.32}, {"member": "e⁻ + SiFBrI → SiBrI⁻ + F (X = I)", "ωB97M-V": 3.02, "PBE0-D3(BJ)": 2.95, "r²SCAN-D4": 3.14, "B2GP-PLYP-D3(BJ)": 3.08, "CCSD(T)": 3.04}], "agreement": {"margin": 0.05, "all methods": {"on_each_member's_sign": {"agree": 3, "disagree": 0}, "on_each_pair's_order": {"agree": 3, "disagree": 0}}, "PBE0-D3(BJ) against ωB97M-V": {"on_each_member's_sign": {"agree": 3, "disagree": 0}, "on_each_pair's_order": {"agree": 3, "disagree": 0}, "mean_difference": -0.07, "mean_absolute_difference_as_percent_of_the_mean_size": 2.1, "mean_absolute_difference_in_changes_between_members_as_percent_of_their_mean_size": 0.0}, "r²SCAN-D4 against ωB97M-V": {"on_each_member's_sign": {"agree": 3, "disagree": 0}, "on_each_pair's_order": {"agree": 3, "disagree": 0}, "mean_difference": 0.12, "mean_absolute_difference_as_percent_of_the_mean_size": 3.6, "mean_absolute_difference_in_changes_between_members_as_percent_of_their_mean_size": 5.5}, "B2GP-PLYP-D3(BJ) against ωB97M-V": {"on_each_member's_sign": {"agree": 3, "disagree": 0}, "on_each_pair's_order": {"agree": 3, "disagree": 0}, "mean_difference": 0.0767, "mean_absolute_difference_as_percent_of_the_mean_size": 2.3, "mean_absolute_difference_in_changes_between_members_as_percent_of_their_mean_size": 5.5}, "CCSD(T) against ωB97M-V": {"on_each_member's_sign": {"agree": 3, "disagree": 0}, "on_each_pair's_order": {"agree": 3, "disagree": 0}, "mean_difference": 0.03, "mean_absolute_difference_as_percent_of_the_mean_size": 0.9, "mean_absolute_difference_in_changes_between_members_as_percent_of_their_mean_size": 4.1}}}]}